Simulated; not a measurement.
{"molecule": "GeMe3(NC4H8)", "what": "How trimethyl(pyrrolidino)germane ionises, takes up an electron and breaks into ions, in the gas", "formula": "C7H17GeN", "ligands": {"Me": "methyl", "NC4H8": "pyrrolidino"}, "about": "Each species is calculated as one molecule in vacuum, in its lowest form found. Molecules are chosen to fill series, and some have never been made.", "series": ["The ions of MMe3(NC4H8), in the gas", "The ions of GeMe3X, in the gas", "Ions by the loss of Me from MMe3(NC4H8), in the gas", "Ions by the loss of Me from GeMe3X, in the gas", "Ions by the loss of NC4H8 from MMe3(NC4H8), in the gas", "Ions by the loss of X from GeMe3X, in the gas"], "method": {"program": "PySCF 2.15.1, with density fitting. Our own code converges most of its orbitals, by direct minimisation, moves the atoms, and does some of its sums in a faster order.", "structures": "Relaxed in ωB97X-D3(BJ) and def2-TZVP (def2-SVP on C and H past 12 atoms), with core potentials beyond Kr, and with diffuse s and p functions for an anion. Differences of its forces gave the harmonic vibrations. Hirshfeld's charges and spins rest on spherical, spin-restricted Hartree–Fock atoms in their ground configurations, with fractional fillings.", "search": "A neutral's shapes, conformers and spins were searched with the learned potential OrbMol-v2, and then with DFT. Each ion was relaxed in its likely spins, first in def2-SVP, from the neutral's structure, from forms that the potential proposed and, with up to 8 atoms, from stretched and bent ones. It's the lowest form that any start reached, even if its bonds changed. Other isomers weren't searched for, and may lie lower.", "energies": "Differences of single points on those structures, with all electrons and scalar relativity (X2C), in x2c-TZVPPall with diffuse s, p and d functions (on H, x2c-TZVPall with a diffuse s). Each electronic state is the lowest found in ωB97X-D3(BJ), and the other methods start from it. Open shells are unrestricted, and so is a singlet where that was found to lower it. The main method is ωB97M-V, whose VV10 term is added after convergence, and B2GP-PLYP is a double hybrid. Each species has the spin that is lowest in ωB97M-V, unless all three other functionals put another lower. PBE0, and r²SCAN more so, tend to spread a hole or an extra electron too widely, which makes such ions too stable. An anion counts only if it holds its electron, in ωB97M-V and at its own structure, since the energy of one that doesn't depends on the basis.", "shared_terms": "Every method's value includes the same spin–orbit shift, from two-component X2C with Boettger's screening, in a split-valence basis, with 30% exact and 70% non-collinear Slater exchange, whose spin part is scaled where a transition metal's spin would otherwise change. In tests that scaling itself lowered a state by up to 0.14 eV (2% of an ionisation energy), and which states had it isn't recorded. The shift can also miss much of a degenerate level's lowering, which matters most in small radicals of heavy metals. Adiabatic values and thresholds are for 0 K, with the same unscaled zero-point energies. Vertical ones have none. An affinity is positive where the anion lies below the neutral.", "neutrals_whose_search_was_refined_in_PBE0-D3(BJ)_in_dft": ["GeMe3(NC4H8)", "CH3", "GeMe3", "NC4H8"]}, "checks_against_measurements": ["On 58 measured vertical ionisation energies of main-group molecules (all closed-shell, and mostly halides, hydrides and organics), ωB97M-V is off by a mean of 0.14 eV (1.3%), which passes the limit of 3% that was set beforehand, as do its trends. It had no case like this one, so this counts as unchecked.", "On 34 measured adiabatic ionisation energies of main-group molecules (mostly small hydrides, halides and alkyls, and none of Ga, In, Sn or Zn), ωB97M-V is off by a mean of 0.16 eV (1.6%), which passes the limit of 3% that was set beforehand, as do its trends. It had no case like this one, so this counts as unchecked.", "On 16 measured thresholds of dissociative ionisation (of halomethanes, three hydrides and three carbonyls), ωB97M-V is off by a mean of 0.25 eV (2.1%), which passes the limit of 3% that was set beforehand, as do its trends. It had no case like this one, so this counts as unchecked.", "Vertical affinities and the other thresholds have no check of their own."], "check_of_the_search": "120 of these molecules, of up to 25 atoms, were drawn at random and calculated again from other starts, with twice the search. Of 63 main-group ones, 59 kept their ionisation energies and adiabatic affinity within 0.05 eV (about 0.5% of an ionisation energy), and in 1 a value changed by over 0.2 eV or only one search found the ion. Of 57 with a transition metal, 54 kept their ionisation energies and adiabatic affinity within 0.05 eV (about 0.5% of an ionisation energy), and in none a value changed by over 0.2 eV or only one search found the ion.", "check_in_a_second_code": "Psi4 1.11 repeated ωB97M-V's single points for 56 small molecules drawn at random, from its own first guess and with no search for the electronic state. Of 99 adiabatic ionisation energies and affinities, 88 agree within 0.02 eV (about 0.2% of an ionisation energy, or 1% of an affinity), and 9 differ by over 0.1 eV. In 8 of those Psi4's total energies are the higher, as they would be if it stopped in a higher state. The median difference is 0.3 meV. ", "ionisation": {"vertical_ionisation_energy": {"eV": {"ωB97M-V": 7.78, "PBE0-D3(BJ)": 7.58, "r²SCAN-D4": 7.48, "B2GP-PLYP-D3(BJ)": 7.78}, "agreement": "They agree on its sign, and span 0.30 eV (4% of ωB97M-V's).", "of_which_eV": {"spin–orbit": 0.0}}, "adiabatic_ionisation_energy": {"eV": {"ωB97M-V": 6.98, "PBE0-D3(BJ)": 6.8, "r²SCAN-D4": 6.72, "B2GP-PLYP-D3(BJ)": 6.98}, "agreement": "They agree on its sign, and span 0.26 eV (4% of ωB97M-V's).", "of_which_eV": {"zero-point": -0.01, "spin–orbit": 0.0}}, "the_ion's_relaxation_from_the_neutral's_structure_in_ωB97M-V_eV": -0.79, "the_orbital_that_is_emptied_in_ωB97M-V": {"percent_on": {"N 2p": 69, "H 1s": 15, "C 2p": 10}, "rms_radius_Å": 1.6, "without_that_electron_it_is_a": "doublet"}}, "attachment": {"notes": ["At the neutral's structure, GeMe3(NC4H8)⁻ isn't bound in these calculations, so no vertical affinity is given.", "No form of GeMe3(NC4H8)⁻ was found that holds its electron and lies less than 1 eV above GeMe3(NC4H8), in ωB97X-D3(BJ) and without zero-point energy."]}, "breaking": {"a_threshold_is": "The least energy that an electron has to bring, for two parts at rest in their lowest forms. An ion can appear later than that, since no barrier or rate of breaking is calculated, and attachment happens only at the molecule's resonances, which aren't calculated either. A negative threshold means that the step gives out energy. To break a bond into neutrals or an ion pair, an electron usually has to excite the molecule first, which can take several eV more than the energy given. Only the breaks that are listed were calculated, and another, such as one within a ligand or the loss of H2 or HX, may need less.", "breaks": [{"parts": [{"species": "GeMe2(NC4H8)", "name": "dimethyl(pyrrolidino)germanium", "spins": {"GeMe2(NC4H8)": "doublet", "GeMe2(NC4H8)⁺": "singlet", "GeMe2(NC4H8)⁻": "singlet"}, "in_ωB97M-V_eV": {"adiabatic ionisation energy": 5.56, "adiabatic electron affinity": 1.37}}, {"species": "CH3", "name": "methyl radical", "spins": {"CH3": "doublet", "CH3⁺": "singlet", "CH3⁻": "singlet"}, "in_ωB97M-V_eV": {"adiabatic ionisation energy": 9.74, "adiabatic electron affinity": 0.05}}], "thresholds": [{"bond dissociation energy at 0 K": "GeMe3(NC4H8) → GeMe2(NC4H8) + CH3", "eV": {"ωB97M-V": 3.32, "PBE0-D3(BJ)": 3.19, "r²SCAN-D4": 2.99, "B2GP-PLYP-D3(BJ)": 3.26}, "agreement": "They agree on its sign, and span 0.33 eV (10% of ωB97M-V's).", "of_which_eV": {"zero-point": -0.2, "spin–orbit": 0.0}}, {"dissociative ionisation": "e⁻ + GeMe3(NC4H8) → GeMe2(NC4H8)⁺ + CH3 + 2 e⁻", "eV": {"ωB97M-V": 8.88, "PBE0-D3(BJ)": 8.76, "r²SCAN-D4": 8.63, "B2GP-PLYP-D3(BJ)": 8.76}, "agreement": "They agree on its sign, and span 0.25 eV (3% of ωB97M-V's).", "of_which_eV": {"zero-point": -0.15, "spin–orbit": 0.0}, "dissociation_energy_of_GeMe3(NC4H8)⁺_into_these_in_ωB97M-V_eV": 1.89}, {"dissociative ionisation": "e⁻ + GeMe3(NC4H8) → GeMe2(NC4H8) + CH3⁺ + 2 e⁻", "eV": {"ωB97M-V": 13.05, "PBE0-D3(BJ)": 13.18, "r²SCAN-D4": 13.14, "B2GP-PLYP-D3(BJ)": 13.03}, "agreement": "They agree on its sign, and span 0.15 eV (1% of ωB97M-V's).", "of_which_eV": {"zero-point": -0.16, "spin–orbit": 0.0}, "dissociation_energy_of_GeMe3(NC4H8)⁺_into_these_in_ωB97M-V_eV": 6.07}, {"dissociative attachment": "e⁻ + GeMe3(NC4H8) → GeMe2(NC4H8)⁻ + CH3", "eV": {"ωB97M-V": 1.94, "PBE0-D3(BJ)": 1.96, "r²SCAN-D4": 1.72, "B2GP-PLYP-D3(BJ)": 1.95}, "agreement": "They agree on its sign, and span 0.24 eV (12% of ωB97M-V's).", "of_which_eV": {"zero-point": -0.29, "spin–orbit": 0.0}}, {"dissociative attachment": "e⁻ + GeMe3(NC4H8) → GeMe2(NC4H8) + CH3⁻", "eV": {"ωB97M-V": 3.27, "PBE0-D3(BJ)": 3.26, "r²SCAN-D4": 3.12, "B2GP-PLYP-D3(BJ)": 3.31}, "agreement": "They agree on its sign, and span 0.19 eV (6% of ωB97M-V's).", "of_which_eV": {"zero-point": -0.23, "spin–orbit": 0.0}}, {"ion pair": "e⁻ + GeMe3(NC4H8) → GeMe2(NC4H8)⁺ + CH3⁻ + e⁻", "eV": {"ωB97M-V": 8.82, "PBE0-D3(BJ)": 8.83, "r²SCAN-D4": 8.76, "B2GP-PLYP-D3(BJ)": 8.81}, "agreement": "They agree on its sign, and span 0.07 eV (1% of ωB97M-V's).", "of_which_eV": {"zero-point": -0.18, "spin–orbit": 0.0}}]}, {"parts": [{"species": "GeMe3", "name": "trimethylgermanium", "spins": {"GeMe3": "doublet", "GeMe3⁺": "singlet", "GeMe3⁻": "singlet"}, "in_ωB97M-V_eV": {"adiabatic ionisation energy": 6.23, "adiabatic electron affinity": 1.22}}, {"species": "NC4H8", "name": "the neutral radical of the pyrrolidino ligand", "spins": {"NC4H8": "doublet", "NC4H8⁺": "singlet", "NC4H8⁻": "singlet"}, "in_ωB97M-V_eV": {"adiabatic ionisation energy, to NC4H8⁺ (rearranged)": 5.19, "adiabatic electron affinity": 0.5}, "notes": ["NC4H8⁺ has 1 stretched or broken C–H bond (2.02 Å) and 1 new N–H contact at a bonding distance (1.02 Å).", "In the search's def2-SVP, the lowest form with the neutral's bonds is a singlet 3.5 eV higher, which may not be a minimum."]}], "thresholds": [{"bond dissociation energy at 0 K": "GeMe3(NC4H8) → GeMe3 + NC4H8", "eV": {"ωB97M-V": 3.22, "PBE0-D3(BJ)": 3.05, "r²SCAN-D4": 2.91, "B2GP-PLYP-D3(BJ)": 3.29}, "agreement": "They agree on its sign, and span 0.38 eV (12% of ωB97M-V's).", "of_which_eV": {"zero-point": -0.14, "spin–orbit": 0.0}}, {"dissociative ionisation": "e⁻ + GeMe3(NC4H8) → GeMe3⁺ + NC4H8 + 2 e⁻", "eV": {"ωB97M-V": 9.45, "PBE0-D3(BJ)": 9.32, "r²SCAN-D4": 9.27, "B2GP-PLYP-D3(BJ)": 9.54}, "agreement": "They agree on its sign, and span 0.27 eV (3% of ωB97M-V's).", "of_which_eV": {"zero-point": -0.14, "spin–orbit": 0.0}, "dissociation_energy_of_GeMe3(NC4H8)⁺_into_these_in_ωB97M-V_eV": 2.47}, {"dissociative ionisation": "e⁻ + GeMe3(NC4H8) → GeMe3 + NC4H8⁺ (rearranged) + 2 e⁻", "eV": {"ωB97M-V": 8.41, "PBE0-D3(BJ)": 8.35, "r²SCAN-D4": 8.3, "B2GP-PLYP-D3(BJ)": 8.47}, "agreement": "They agree on its sign, and span 0.17 eV (2% of ωB97M-V's).", "of_which_eV": {"zero-point": -0.03, "spin–orbit": 0.0}, "dissociation_energy_of_GeMe3(NC4H8)⁺_into_these_in_ωB97M-V_eV": 1.43}, {"dissociative attachment": "e⁻ + GeMe3(NC4H8) → GeMe3⁻ + NC4H8", "eV": {"ωB97M-V": 2.0, "PBE0-D3(BJ)": 1.95, "r²SCAN-D4": 1.78, "B2GP-PLYP-D3(BJ)": 2.13}, "agreement": "They agree on its sign, and span 0.35 eV (17% of ωB97M-V's).", "of_which_eV": {"zero-point": -0.21, "spin–orbit": 0.0}}, {"dissociative attachment": "e⁻ + GeMe3(NC4H8) → GeMe3 + NC4H8⁻", "eV": {"ωB97M-V": 2.72, "PBE0-D3(BJ)": 2.63, "r²SCAN-D4": 2.46, "B2GP-PLYP-D3(BJ)": 2.76}, "agreement": "They agree on its sign, and span 0.30 eV (11% of ωB97M-V's).", "of_which_eV": {"zero-point": -0.21, "spin–orbit": 0.0}}, {"ion pair": "e⁻ + GeMe3(NC4H8) → GeMe3⁻ + NC4H8⁺ (rearranged) + e⁻", "eV": {"ωB97M-V": 7.19, "PBE0-D3(BJ)": 7.25, "r²SCAN-D4": 7.18, "B2GP-PLYP-D3(BJ)": 7.31}, "agreement": "They agree on its sign, and span 0.13 eV (2% of ωB97M-V's).", "of_which_eV": {"zero-point": -0.1, "spin–orbit": 0.0}}]}], "notes": ["In ωB97M-V the lowest dissociative ionisation here is e⁻ + GeMe3(NC4H8) → GeMe3 + NC4H8⁺ (rearranged) + 2 e⁻, at 8.41 eV. It's the lowest in the other methods too.", "Of the thresholds given, the lowest whose ion keeps its own bonds is e⁻ + GeMe3(NC4H8) → GeMe2(NC4H8)⁺ + CH3 + 2 e⁻, at 8.88 eV.", "In ωB97M-V the lowest dissociative attachment here is e⁻ + GeMe3(NC4H8) → GeMe2(NC4H8)⁻ + CH3, at 1.94 eV. Another is lower in PBE0-D3(BJ)."]}, "structures": [{"species": "GeMe3(NC4H8)", "spin": "singlet", "in_ωB97X-D3(BJ)": {"parts": [{"part": "Ge", "count": 1, "Hirshfeld_charge_e": 0.44}, {"part": "Me", "count": 2, "distances_Å": {"Ge–C": 1.947}, "Hirshfeld_charge_e": -0.09}, {"part": "Me", "count": 1, "distances_Å": {"Ge–C": 1.957}, "Hirshfeld_charge_e": -0.1}, {"part": "NC4H8", "count": 1, "distances_Å": {"Ge–N": 1.849}, "Hirshfeld_charge_e": -0.16}], "angles_degrees": {"C–Ge–C": [110, 112], "C–Ge–N": [107, 111]}, "zero_point_energy_eV": 6.27, "atoms_Å": "Ge 0.000 0.000 0.000; C 0.244 -1.783 0.742; H 1.118 -1.803 1.409; H -0.644 -2.083 1.320; H 0.397 -2.525 -0.056; C -0.373 1.310 1.391; H 0.482 1.390 2.079; H -0.566 2.302 0.957; H -1.261 1.012 1.970; C -1.445 -0.011 -1.320; H -2.397 -0.300 -0.846; H -1.574 0.986 -1.767; H -1.233 -0.728 -2.127; C 3.425 0.355 -2.281; C 3.132 1.842 -1.961; C 1.722 1.828 -1.344; N 1.600 0.484 -0.789; C 2.164 -0.393 -1.809; H 3.625 0.183 -3.349; H 4.306 0.007 -1.722; H 3.859 2.230 -1.233; H 3.182 2.486 -2.852; H 1.587 2.591 -0.562; H 0.965 2.024 -2.136; H 1.472 -0.536 -2.668; H 2.386 -1.389 -1.394"}}, {"species": "GeMe3(NC4H8)⁺", "spin": "doublet", "⟨S²⟩_in_ωB97M-V": 0.75, "starts_relaxed": {"by the learned potential": 24, "by DFT": 2}, "in_ωB97X-D3(BJ)": {"parts": [{"part": "Ge", "count": 1, "Hirshfeld_charge_e": 0.49, "Hirshfeld_spin": 0.02}, {"part": "Me", "count": 3, "distances_Å": {"Ge–C": 1.93}, "Hirshfeld_charge_e": 0.0, "Hirshfeld_spin": 0.01}, {"part": "NC4H8", "count": 1, "distances_Å": {"Ge–N": 1.972}, "Hirshfeld_charge_e": 0.51, "Hirshfeld_spin": 0.95}], "angles_degrees": {"C–Ge–C": [115, 116], "C–Ge–N": [101, 103, 104]}, "zero_point_energy_eV": 6.259, "atoms_Å": "Ge 0.000 0.000 0.000; C 0.511 -1.685 0.790; H 1.364 -1.562 1.473; H -0.338 -2.074 1.372; H 0.762 -2.431 0.022; C -0.296 1.450 1.236; H 0.547 1.563 1.933; H -0.469 2.401 0.711; H -1.196 1.226 1.830; C -1.273 -0.122 -1.450; H -2.247 -0.426 -1.039; H -1.400 0.849 -1.949; H -0.965 -0.875 -2.190; C 3.349 0.490 -2.602; C 3.500 1.766 -1.765; C 2.129 1.894 -1.095; N 1.634 0.537 -0.964; C 2.462 -0.387 -1.715; H 2.834 0.703 -3.552; H 4.306 0.008 -2.840; H 4.281 1.642 -0.999; H 3.754 2.652 -2.362; H 2.112 2.396 -0.115; H 1.400 2.434 -1.735; H 1.829 -1.124 -2.236; H 3.055 -0.955 -0.968"}}], "run_times": ["ωB97X-D3(BJ) relaxations of a neutral species, with its vibrations, and its single points in four functionals and with spin–orbit coupling, and its ions at that structure, its Hartree–Fock orbitals and its dipole in small fields, in PySCF, 2 runs (22 to 26 atoms): 1,666 to 1,839 s each on 8 vCPUs (AMD EPYC, Intel Xeon).", "search over the ions' shapes, conformers and spins, with the learned potential OrbMol-v2, 5 runs (4 to 26 atoms): 24 to 147 s each on 4 vCPUs (AMD EPYC).", "ωB97X-D3(BJ) relaxations of a cation, with its vibrations, and its single points in four functionals and with spin–orbit coupling, in PySCF, 2 runs (22 to 26 atoms): 1,336 to 2,146 s each on 8 vCPUs (AMD EPYC).", "ωB97X-D3(BJ) relaxations of an anion, in PySCF (26 atoms): 570 s on 8 vCPUs (AMD EPYC).", "search over shapes, conformers and spins, with the learned potential OrbMol-v2 (22 atoms): 58 s on 4 vCPUs (AMD EPYC).", "ωB97X-D3(BJ) relaxations of an anion, with its vibrations, and its single points in four functionals and with spin–orbit coupling, in PySCF (22 atoms): 1,214 s on 8 vCPUs (AMD EPYC).", "ωB97X-D3(BJ) relaxations of a neutral species, with its vibrations, and its single points in four functionals and with spin–orbit coupling, and its ions at that structure, its Hartree–Fock orbitals and its dipole in small fields, in PySCF, 3 runs (4 to 13 atoms): 35 to 532 s each on 4 vCPUs (AMD EPYC).", "ωB97X-D3(BJ) relaxations of a cation, with its vibrations, and its single points in four functionals and with spin–orbit coupling, in PySCF, 3 runs (4 to 13 atoms): 17 to 335 s each on 4 vCPUs (AMD EPYC).", "ωB97X-D3(BJ) relaxations of an anion, with its vibrations, and its single points in four functionals and with spin–orbit coupling, in PySCF, 3 runs (4 to 13 atoms): 29 to 395 s each on 4 vCPUs (AMD EPYC)."]}